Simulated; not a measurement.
{"film": "amorphous In–Ga–Zn oxide (In:Ga:Zn = 2:3:1)", "defect": "one added H", "method": "Plane-wave PAW DFT in VASP 6.6.1, with the potentials In_d, Ga_d_GW, Zn, O and H, at 450 eV, in a periodic amorphous cell of about 72 metal atoms, made self-consistent at the one k-point (¼, ¼, ¼). Each run begins with a rough one in PBEsol, which in a charged cell gives a BRMIX warning, as it starts from neutral atoms. Every run is a single point at a structure that r²SCAN relaxed in our DFT code, in a cell that a learned potential had quenched. A defect's structure is a minimum from a search about one site. It needn't be the lowest there, nor its charge the stable one. The cell has one defect for about 100 O, and a uniform background cancels any charge. Its O are matched to the perfect film's by the least movement, which also names any vacant site, and a distance from the defect is from the nearest of that site and its H. The O K edge is the absorption of X-rays by one O's 1s electron, in the dipole approximation, as the mean of three polarisations. The cell is made self-consistent, without spin, with a whole 1s electron or half of one taken from that O and from the cell, in the meta-GGA r²SCAN or LAK. With that density held, the empty levels are found at four special k-points. A line's energy is its level, plus the cost in total energy of the whole hole in the same functional, plus one constant for each method, which puts crystalline ZnO's highest peak at 537.6 eV, the median of seven published spectra, which span 1.1 eV. Lines are Gaussians, 1 eV wide at half height, and there are no vibrations or excitations of a second electron. Everything is for 528 to 548 eV. The edge is where the cross-section first reaches 0.25 Mb, the mean energy is weighted by it, and a peak is a maximum that stands out by 3% of the highest. An initial-state shift is the depth of r²SCAN's 1s level with no hole, less the mean in the perfect cell. For that, the levels of the half of the atoms that lie furthest from the defect are aligned with the perfect cell's. The O is the hydroxyl's, or at a vacancy the one within 4 Å whose level the vacancy changes most, up or down. It's compared with the O at the same site of the perfect film. A film's spectrum would be the mean over all its O. The initial-state shifts aren't corrected for the charged defect's periodic images or background. In, Ga and Zn count as bonded to O within 2.65, 2.35 and 2.5 Å, and to H within 2.45, 2.2 and 2.25, and H to O within 1.3.", "film's_making": "The film is modelled by 8 cubic, periodic and stoichiometric cells of 174 atoms, with no surface and no hydrogen of their own. A learned potential cooled each from a melt, at 10 K/ps from 1,900 to 700 K, at no pressure. r²SCAN relaxed the cells to zero pressure, though a cube keeps a shear stress of about 1 GPa, and aged them: it put a vacancy (neutral, and +2) or a proton at each O, or a hydride beside each metal atom, relaxed, undid that and relaxed again, and kept any form that was over 0.04 eV lower with no O–O or metal–metal bond. A wider search can still find lower ones. A sputtered or ALD film isn't made so, and its structure may differ.", "known_errors": "At three sites in r²SCAN with a whole hole, a 3×3×3 mesh in place of the four k-points changed the cross-section by 1% on average, and moved the edge and peaks by at most 0.1 eV, though a faint peak can come or go. No larger cell was tried, and no second code has repeated a spectrum.", "lab_check": "Six measured peaks of crystalline β-Ga₂O₃, In₂O₃ and Mg(OH)₂ were compared with our nearest ones. On the scale that we had fixed beforehand, from the highest peaks of ZnO and MgO, r²SCAN's with a whole hole were 1.0 eV off on average, or 30% of the peaks' spacing, which misses our bar of 15%. That matched different peaks of MgO, so after seeing the spectra we set the scale here on ZnO alone. On it the miss is 0.5 eV (15%) with a whole hole in either functional, which is no fresh test. Half a hole does as well on the oxides, but gives no separate first peak in the hydroxide. The heights weren't checked, and we found no measured spectrum of a film like these or of a defect.", "series": "O K edges: added H atoms in amorphous In–Ga–Zn oxide (In:Ga:Zn = 2:3:1)", "cell": {"name": "cell 5, site 133", "atoms_with_no_defect": "In24 Ga36 Zn12 O102", "side_Å": 12.95, "film's_density_g/cm³": 5.81}, "charge": "+1", "hydrogen_is": "a hydroxyl", "atoms_within_4_Å_of_the_defect_or_described_below,_by_their_numbers_in_this_cell,_xyz_in_Å": "H 174: 0.00 0.00 0.00; O 133: 0.72 0.22 0.63; O 139: -1.55 -0.17 -0.91; Ga 47: 2.45 0.15 -0.17; In 10: -2.45 0.38 0.96; O 91: -1.52 -1.19 1.94; In 16: 1.22 -1.31 2.22; O 81: 0.60 -2.73 0.79; O 105: -1.52 2.23 1.42; Zn 68: 0.33 1.89 2.38; O 74: -0.28 2.75 -1.33; Ga 30: -1.82 -1.84 -1.70; In 15: -1.68 1.47 -2.26; O 138: 2.69 -1.39 -1.20; O 127: 2.67 1.50 -1.33; O 95: 3.17 -0.44 1.43; O 106: -0.28 -2.85 -2.18; O 144: 1.45 0.57 3.29; In 5: 1.51 -3.13 -1.11; O 150: 0.81 3.36 1.26; In 2: -1.35 -3.26 1.10; Ga 39: 1.53 2.82 -1.84; Ga 46: -0.78 3.62 0.29; O 93: -0.84 0.33 -3.74; O 116: -2.80 -2.67 -0.35", "O": "atom 133", "is": "a hydroxyl's O", "neighbours_(and_how_many_O_each_metal_has)": "Ga at 1.91 Å (4 O), In at 2.25 Å (5 O), Zn at 2.45 Å (5 O); H at 0.982 Å", "from_the_defect_Å": 0.98, "in_the_perfect_film": "Ga at 1.89 Å (4 O), Zn at 2.11 Å (5 O), In at 2.19 Å (6 O), In at 2.43 Å (5 O)", "moved_from_there_Å": 0.39, "initial-state_shift_in_r²SCAN_eV": 0.36, "of_which_the_change_from_the_perfect_film_eV": 0.97, "absorption_in_the_perfect_film": {"cross-section_in_Mb_at_every_0.5_eV_from_528_eV": {"r²SCAN, whole hole": "0.00 0.00 0.00 0.00 0.01 0.04 0.10 0.24 0.45 0.67 0.87 0.86 0.79 0.81 0.74 0.69 0.73 0.75 0.76 0.77 0.76 0.69 0.58 0.55 0.61 0.65 0.60 0.53 0.48 0.45 0.43 0.40 0.37 0.36 0.32 0.27 0.25 0.27 0.31 0.34 0.34", "r²SCAN, half a hole": "0.00 0.00 0.00 0.01 0.03 0.08 0.16 0.31 0.44 0.56 0.71 0.79 0.84 0.90 0.86 0.85 0.85 0.85 0.90 0.95 0.92 0.81 0.72 0.74 0.82 0.77 0.70 0.66 0.63 0.61 0.55 0.50 0.49 0.44 0.36 0.31 0.32 0.35 0.37 0.37 0.35", "LAK, whole hole": "0.00 0.00 0.00 0.00 0.01 0.04 0.11 0.25 0.48 0.71 0.87 0.80 0.76 0.77 0.70 0.68 0.71 0.71 0.72 0.75 0.74 0.66 0.56 0.53 0.59 0.62 0.58 0.53 0.48 0.44 0.42 0.38 0.36 0.36 0.32 0.27 0.25 0.28 0.31 0.34 0.33"}, "peaks_in_eV_(and_Mb)": {"r²SCAN, whole hole": "533.2 (0.90), 537.7 (0.77), 540.4 (0.65)", "r²SCAN, half a hole": "534.5 (0.90), 537.6 (0.96), 540.0 (0.82)", "LAK, whole hole": "533.0 (0.87), 537.7 (0.76), 540.4 (0.62)"}, "edge_eV": {"r²SCAN, whole hole": 531.54, "r²SCAN, half a hole": 531.32, "LAK, whole hole": 531.49}, "mean_energy_eV": {"r²SCAN, whole hole": 538.36, "r²SCAN, half a hole": 538.62, "LAK, whole hole": 538.35}}, "absorption_with_the_defect": {"cross-section_in_Mb_at_every_0.5_eV_from_528_eV": {"r²SCAN, whole hole": "0.00 0.00 0.00 0.00 0.00 0.00 0.00 0.00 0.01 0.04 0.11 0.23 0.37 0.51 0.63 0.71 0.86 0.91 0.93 1.14 1.44 1.46 1.22 1.13 1.05 0.92 0.77 0.69 0.60 0.46 0.34 0.28 0.25 0.26 0.26 0.27 0.27 0.28 0.30 0.31 0.31", "r²SCAN, half a hole": "0.00 0.00 0.00 0.00 0.00 0.00 0.00 0.01 0.04 0.08 0.15 0.23 0.28 0.35 0.45 0.56 0.68 0.69 0.69 0.75 0.86 1.12 1.39 1.46 1.39 1.41 1.39 1.28 1.06 0.75 0.53 0.41 0.36 0.35 0.34 0.33 0.33 0.35 0.37 0.37 0.36", "LAK, whole hole": "0.00 0.00 0.00 0.00 0.00 0.00 0.00 0.00 0.01 0.04 0.10 0.22 0.38 0.52 0.64 0.72 0.87 0.90 0.88 1.05 1.39 1.47 1.22 1.09 1.04 0.91 0.75 0.65 0.59 0.47 0.35 0.28 0.25 0.24 0.25 0.26 0.26 0.27 0.30 0.31 0.31"}, "peaks_in_eV_(and_Mb)": {"r²SCAN, whole hole": "538.2 (1.50)", "r²SCAN, half a hole": "539.3 (1.46)", "LAK, whole hole": "538.3 (1.49)"}, "edge_eV": {"r²SCAN, whole hole": 533.58, "r²SCAN, half a hole": 533.66, "LAK, whole hole": 533.61}, "mean_energy_eV": {"r²SCAN, whole hole": 539.34, "r²SCAN, half a hole": 540.1, "LAK, whole hole": 539.34}}, "change_from_the_perfect_film_eV": {"edge": {"r²SCAN, whole hole": 2.04, "r²SCAN, half a hole": 2.34, "LAK, whole hole": 2.11}, "mean energy": {"r²SCAN, whole hole": 0.99, "r²SCAN, half a hole": 1.48, "LAK, whole hole": 0.99}}, "run_times": ["r²SCAN ground state, with core levels and field gradients, in VASP, 2 runs (174 to 175 atoms): 768 to 774 s each on 16 vCPUs (AMD EPYC, Intel Xeon).", "r²SCAN single point with a core hole, and its absorption at that density, in VASP, 2 runs (174 to 175 atoms): 1,756 to 2,184 s each on 16 vCPUs (Intel Xeon).", "r²SCAN single point with half a core hole, and its absorption at that density, in VASP, 2 runs (174 to 175 atoms): 2,804 to 2,923 s each on 16 vCPUs (AMD EPYC).", "LAK single point with a core hole, and its absorption at that density, in VASP, 2 runs (174 to 175 atoms): 2,389 to 2,459 s each on 16 vCPUs (AMD EPYC, Intel Xeon).", "LAK ground state, with core levels and field gradients, in VASP, 2 runs (174 to 175 atoms): 870 to 1,080 s each on 16 vCPUs (AMD EPYC)."]}